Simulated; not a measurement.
{"formula": "Cu2MoO5", "space_group": "C2/m", "property": "lattice thermal conductivity", "of": {"temperature_K": 300}, "method": {"name": "the phonons' Boltzmann equation with three-phonon, four-phonon and isotope scattering but none by spins, and wave-like tunnelling between branches, on forces from r²SCAN", "program": "The DFT code, phono3py 4.13 and FourPhonon 1.3, with our own scripts for the force constants", "known_error": "In our test of r²SCAN near 300 K on 7 crystals with such strongly damped phonons, it was typically a factor of 1.4 from the measured value, and mostly too low. None of those was a metal or a magnet, or held hydrogen."}, "notes": ["The crystal is taken as perfectly ordered, and any mixing of its elements on one kind of site, as in a solid solution, would usually lower the conductivity, and greatly if their masses differ widely.", "The conductivity is a mean over directions, for the perfect lattice as it is at 0 K, whether or not that survives to this temperature.", "The force constants were fitted to the forces in 46 randomly displaced supercells, with Born charges found by perturbation theory with PBEsol+U, on the crystal as relaxed in that, with a U of 7 eV on Cu and 4.38 eV on Mo.", "The strongest bonds set the cubic forces' share, which says little of a loosely held atom.", "The carriers' medians are weighted by the heat that each mode carries, and that of the free path needn't be the product of the other two. These medians follow whichever modes still carry the heat, so more scattering can raise them.", "The carriers' speed along a direction is only its part that way, and the figures that name no direction are of the mean.", "Branches are counted from the lowest at each wavevector.", "The phonons' mesh has 490 wavevectors, and a listed mode's share of the heat is that of all its equivalent wavevectors together. The modes nearest Γ also stand for the longer waves that the mesh misses, so their shares, and those of the lowest frequencies, depend on the mesh. The four-phonon rates are sampled at random, so the lifetime and share of a mode that is scattered mostly that way can be far off.", "Tunnelling between branches is in the conductivity, and is left out of the shares of the heat and of the medians.", "The grains' walls are taken to scatter every phonon. The values by axis within one grain have the bulk crystal's tunnelling.", "An element's sites are numbered in the order in which the structure lists them.", "The heat capacity and the diffusivity too are the vibrations' alone.", "Wavevectors q are in the reciprocal axes of the conventional cell.", "The remaining notes are on the crystal's structure and ground state.", "r²SCAN can choose the wrong magnetic order, or give one to a crystal that really has none."], "caution": "Some of these results are doubtful; see the notes after them.", "values": {"conductivity_W_per_m_K": 1.9, "conductivity_by_axis_W_per_m_K": {"a": 2.2, "b": 1.3, "c": 1.3}, "principal_conductivities_W_per_m_K": [1.2, 1.3, 3.2], "isotopically_pure_conductivity_W_per_m_K": 1.9, "conductivity_in_100_nm_grains_W_per_m_K": 1.6, "conductivity_by_axis_within_one_100_nm_grain_W_per_m_K": {"a": 1.8, "b": 1.1, "c": 1.1}, "frequency_below_which_heat_is_carried_in_100_nm_grains_cm-1": {"50%": 50, "90%": 252}, "percent_of_heat_by_the_lowest_three_branches_in_100_nm_grains": 64, "lattice_thermal_diffusivity_mm2_per_s": 0.79, "isochoric_heat_capacity_MJ_per_m3_K": 2.4, "heat_carriers": {"median_free_path_nm": 11, "median_speed_km_per_s": 2.5, "median_lifetime_ps": 4.2, "percent_of_heat_capacity_that_carries_half_the_heat": 0.75}, "heat_carriers_along_the_best_direction": {"median_speed_km_per_s": 2.4, "median_lifetime_ps": 4.2, "percent_of_heat_capacity_that_carries_half_the_heat": 0.46}, "heat_carriers_along_the_worst_direction": {"median_speed_km_per_s": 1.7, "median_lifetime_ps": 4.5, "percent_of_heat_capacity_that_carries_half_the_heat": 0.3}, "frequency_below_which_heat_is_carried_cm-1": {"50%": 43, "90%": 225}, "percent_of_heat_by_frequency_cm-1": {"0 to 50": 58, "50 to 100": 18, "100 to 150": 7, "150 to 200": 4, "200 to 250": 4, "250 to 300": 3, "300 to 350": 2, "over 350": 4}, "percent_of_heat_by_branch": {"1": 24, "2": 27, "3": 20, "4": 1, "5": 2, "6": 1, "7 to 48": 24}, "modes_that_carry_the_most_heat": [{"branch": 3, "at": "q = (0, 0, 1/7)", "equivalent_wavevectors": 2, "frequency_cm-1": 43, "speed_km_per_s": 6.9, "lifetime_ps": 11, "percent_of_heat": 4.7}, {"branch": 3, "at": "q = (1/5, 0, −1/7)", "equivalent_wavevectors": 2, "frequency_cm-1": 31, "speed_km_per_s": 4.3, "lifetime_ps": 20, "percent_of_heat": 3.7}, {"branch": 1, "at": "q = (1/5, 0, 0)", "equivalent_wavevectors": 2, "frequency_cm-1": 22, "speed_km_per_s": 2.9, "lifetime_ps": 38, "percent_of_heat": 3.1}, {"branch": 1, "at": "q = (0, 0, 1/7)", "equivalent_wavevectors": 2, "frequency_cm-1": 13, "speed_km_per_s": 2.5, "lifetime_ps": 53, "percent_of_heat": 3.1}, {"branch": 3, "at": "q = (1/5, 0, 0)", "equivalent_wavevectors": 2, "frequency_cm-1": 53, "speed_km_per_s": 6.6, "lifetime_ps": 5.6, "percent_of_heat": 2.4}, {"branch": 2, "at": "q = (0, 1/7, 0)", "equivalent_wavevectors": 2, "frequency_cm-1": 21, "speed_km_per_s": 2.9, "lifetime_ps": 23, "percent_of_heat": 2.0}, {"branch": 2, "at": "q = (1/5, 0, −1/7)", "equivalent_wavevectors": 2, "frequency_cm-1": 17, "speed_km_per_s": 2.8, "lifetime_ps": 24, "percent_of_heat": 2.0}, {"branch": 3, "at": "q = (0, 1/7, 0)", "equivalent_wavevectors": 2, "frequency_cm-1": 33, "speed_km_per_s": 4.1, "lifetime_ps": 9.9, "percent_of_heat": 1.8}], "heat_capacity_weighted_anharmonic_linewidth_percent_of_frequency": 5.8, "cubic_forces_at_classical_thermal_displacements_percent_of_harmonic": 16, "four_phonon_percent_of_heat_carrying_phonons_scattering": 29, "tunnelling_percent_of_conductivity": 24}, "structure": {"cell": {"a": 9.504, "b": 6.497, "c": 8.074, "beta": 121.23}, "sites": [["Cu", "4e", 0.25, 0.25, 0], ["Cu", "4i", 0.0578, 0, 0.1992], ["Mo", "4i", 0.4089, 0, 0.69], ["O", "4i", 0.1548, 0, 0.0345], ["O", "4i", 0.2584, 0, 0.4409], ["O", "4i", 0.319, 0, 0.8304], ["O", "8j", 0.0361, 0.2748, 0.7523]], "relaxed_in": "r²SCAN", "starting_structure": "a calculated one from the Open Quantum Materials Database"}, "ground_state": {"method": "r²SCAN", "program": "dft", "energy_above_hull_meV_per_atom": 31, "magnetic_order": "antiferromagnetic"}, "notes_on_the_results": {"notes": ["The direction of the lowest principal value lies 13° from c.", "The forces are those of the antiferromagnetic state that was calculated, at 0 K. Its spins then have less symmetry than the crystal, so the fit averages the force constants over their domains, and misses the harmonic forces by 0.6%. Heat that the spins carry is left out, and so is their scattering of phonons. That scattering would lower the lattice's part, above all where the spins are disordered. In our test at 300 K, MnF₂, MnO and MnTe, and NiO and Fe₂O₃ with a U, came out at 0.7 to 1.4 times their measured conductivities, but Cr₂O₃ at 3.4 times.", "The conductivity would be 40% higher without four-phonon scattering, and unchanged in the relaxation-time approximation.", "Our own correction for the longest sound waves, which phono3py's mesh samples poorly, gives 12% of the conductivity.", "Tunnelling isn't calculated again for the mean values without four-phonon scattering, with one isotope of each element and in grains, but is held at 0.46 W/(m K).", "By the fitted force constants, the lowest optical mode at Γ is 63 cm⁻¹, moving the atoms mostly along b, with 54% of its kinetic energy on O (30% on O3 and 18% on O4) and 46% on Mo; and the lowest mode of the waves that double the cell, at the zone-boundary point q = (1, 0, 0), is 22 cm⁻¹, moving the atoms mostly along b, with 69% of its kinetic energy on Cu (41% on Cu2 and 28% on Cu1), 18% on O and 13% on Mo. Under 40 cm⁻¹ the fit can be off by tens of cm⁻¹, and can hide a weak instability.", "At 300 K its phonons are strongly damped. Heat then also shifts their frequencies, which is left out, and can change the value by a third or more.", "A separate calculation of its harmonic spectrum, by frozen waves, found no imaginary mode at its own wavevectors.", "The remaining notes are on the crystal's structure and ground state.", "In its magnetic order, a distortion shifts atoms by up to 0.02 Å, which is averaged out in the structure that is given.", "Without a U, the gap in r²SCAN of a compound with moments on an open d shell can be several times too narrow."]}, "run_times": {"this_property": ["Drawing of randomly displaced supercells: 4 s on 4 vCPUs (AMD EPYC).", "r²SCAN single point, 50 runs (spin-polarised): from 43 s (128 atoms, 3 k-points) to 4.0 min (160 atoms, 9 k-points) on 16 vCPUs (AMD EPYC), summing to 70 min.", "PBEsol+U single point, 2 runs (32 atoms, 24 k-points, spin-polarised): 31 s each on 4 vCPUs (AMD EPYC).", "PBEsol+U single point (32 atoms, 90 k-points, spin-polarised): 40 s on 16 vCPUs (AMD EPYC).", "PBEsol+U search for the lowest filling of the orbitals (32 atoms, 8 k-points, spin-polarised, light settings): 62 s on 4 vCPUs (AMD EPYC).", "PBEsol+U relaxation (32 atoms, 24 k-points, spin-polarised, 6 steps): 29 s on 16 vCPUs (AMD EPYC).", "PBEsol+U single point with band energies, 3 runs (32 atoms, 90 k-points, spin-polarised): from 47 s (bands at 20 k-points) to 81 s (bands at 73 k-points) on 16 vCPUs (AMD EPYC), summing to 3.0 min.", "PBEsol+U DFPT permittivity and Born charges with their ground state (32 atoms, 36 k-points, 96-point k-mesh for the field's response in a reduced basis, spin-polarised): 11 min on 16 vCPUs (AMD EPYC).", "phono3py and FourPhonon, phonon Boltzmann transport with three-phonon scattering and randomly sampled four-phonon processes, after a fit of force constants to given forces (16 atoms, 490 three-phonon q-points): 4.0 min on 16 vCPUs (AMD EPYC).", "Together these used 24 vCPU-hours."]}}